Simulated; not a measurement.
{"formula": "GaAl3O6", "space_group": "R-3", "property": "point defect", "of": {"defect": "Mg on Al's site", "site": ["Al", "6c", 0, 0, 0.4272]}, "method": {"name": "r²SCAN supercell at one k-point, searched from several starting structures in PBEsol, corrected for its size, and set against HSE06's band edges", "program": "VASP 6.6.1, with our DFT code for the band edges and the permittivity, and pydefect 0.10.1 for the correction", "known_error": "Twenty-four acceptors' levels were 0.26 eV from measured ones on average, and mostly too deep, and localised holes were up to 0.8 eV too deep; formation energies were 0.5 eV off for Schottky and Frenkel pairs, nearly all in halides, and a like calculation of neutral oxygen vacancies was 0.8 eV off."}, "notes": ["The remaining notes are on the crystal's structure and ground state.", "The gap in r²SCAN is typically 20 to 30% too narrow, by our tests."], "caution": "Some of these results are doubtful; see the notes after them.", "structure": {"cell": {"a": 4.816, "c": 26.233}, "sites": [["Ga", "6c", 0, 0, 0.0722], ["Al", "6c", 0, 0, 0.1751], ["Al", "6c", 0, 0, 0.3246], ["Al", "6c", 0, 0, 0.4272], ["O", "18f", 0.0011, 0.3114, 0.1259], ["O", "18f", 0.0115, 0.7051, 0.3746]], "relaxed_in": "r²SCAN", "starting_structure": "an ordered model of a disordered alloy, made by putting other elements into a structure from the Materials Project or the Crystallography Open Database and relaxing it with the learned potential PET-OMat"}, "values": {"host_band_gap_eV": 6.88, "stable_charges": [0, -1], "further_charges_may_be_stable": true, "transition_levels": [{"charges": "0/-1", "above_valence_band_eV": 1.52, "below_conduction_band_eV": 5.36, "kind": "hole localised at the defect"}], "formation_energy_with_fermi_level_at_valence_band_top_eV": {"0": 2.02, "-1": 3.54}, "formation_energy_with_fermi_level_in_mid_gap_eV": 0.1, "growth_for_these_energies": {"favours_the_defect": "most", "chemical_potentials_from_elements_at_0_K_eV": {"Mg": -5.29, "Al": -6.62}, "in_equilibrium_with": ["the phases into which the crystal would decompose, in its place", "O₂ gas at 1000 K and 1 bar", "solid Al₂O₃ from the Materials Project", "solid MgGaAlO₄ from OQMD"]}, "unpaired_electrons": {"0": 1, "-1": 0}, "capture_of_a_carrier": {"charge_before": 0, "captures": "electron", "zero_phonon_line_eV": 5.36, "relaxation_energy_eV": 1.41, "mean_phonon_energy_meV": 69, "huang_rhys_factor": 20.4, "classical_barrier_to_nonradiative_capture_eV": 2.77, "emission_peak_if_radiative_eV": 3.95, "emission_width_at_300_K_eV": 0.79}}, "ground_state": {"method": "r²SCAN", "program": "our DFT code", "energy_above_hull_meV_per_atom": 13, "magnetic_order": "none"}, "notes_on_the_results": {"notes": ["Charges from +1 to −1 were calculated, in a supercell of 80 atoms whose images lie 9.6 Å apart. There, at one mean-value k-point, away from Γ, VASP relaxed eight defect structures with PBEsol, and then, with r²SCAN, the best at each charge that the defect held. A relaxation stops, often at its first step in the second functional, once it is predicted to gain under 4 meV more in the first or 8 meV in the second, and that gain is counted. One that runs out of steps may have up to 50 meV left. The size correction (after Kumagai and Oba) uses a static permittivity of 10.0 to 12.8 by axis. Of three sites it is on the one that is lowest at a charge of −1, by 0.13 and 0.21 eV in PBEsol. Its other charges were started only there, and on another site its levels may differ.", "Aligned by the mean electrostatic potential, HSE06's valence-band top lies 0.87 eV below r²SCAN's, and its conduction-band bottom 0.18 eV above r²SCAN's, whose gap is 5.83 eV with the supercell's settings. Unless it is said below, a deep level stays put while those edges move, so its depth changes by that edge's shift.", "At the level (0/−1) the hole is localised on a single O (one with 2 Al, 1 Ga and 1 Mg neighbours). Its energy is taken from the orbital that it empties, in the distorted cell with that orbital filled, since r²SCAN would spread it out, and moves with the valence-band top from r²SCAN to HSE06. It isn't known whether the defect can turn positive, since no starting structure put a second hole into the first one's distortion.", "At a charge of −1, it has 6 O at 1.95 to 2.11 Å, where Al had 6 O at 1.86 to 2.00 Å. At a charge of 0 the defect has the localised hole. 71% of its orbital is on one O, with 8% on another O nearby. The first O's 2 bonds to Al, of 1.82 to 1.89 Å, lengthen by between 0.03 and 0.07 Å, its bond to Mg, of 1.95 Å, lengthens by 0.08 Å, and its bond to Ga, of 2.01 Å, lengthens by 0.29 Å.", "These energies put the crystal 13 meV per atom above its competing phases of other formulas, which is within the functional's error, so it is taken as level with them, which narrows the chemical potentials' range or fixes them.", "At a charge of 0 the defect can capture an electron from the conduction-band bottom, which frees 5.36 eV. The atoms then move, by 1.9 amu^½ Å in mass-weighted distance, and give 1.41 eV to phonons, so the emission peaks at 3.95 eV. Of that relaxation, 0.44 eV is the correction for the cell's size, mostly for the ions' polarisation beyond it. The motion and its forces are only those within the cell. By the forces that set off that motion, the phonons' mean energy is 69 meV, and so the Huang–Rhys factor is 20. That makes the band 0.73 eV wide at half its height in the cold, and 0.79 eV at 300 K. The two states' parabolas cross 2.8 eV up, which is the classical barrier to capture without light. Any error in HSE06's gap passes into these energies. Stiff modes rule the phonons' mean energy, so the Huang–Rhys factor is a lower bound. The electron is taken from its band's edge, though by this method it first traps itself in this crystal, by perhaps 0.16 eV, which would lower the zero-phonon line by as much. In our tests in GaN, this method's emission peaks were 0.15 to 0.9 eV too low.", "By this method a hole also traps itself in the perfect crystal, by 0.88 eV, so no more than the rest of its depth binds it to the defect.", "O₂ is taken as no richer than at 1000 K and 1 bar, and all else is at 0 K. With the Fermi level less than 3.34 eV below the conduction-band bottom its energy is below zero, so it would form until it had pushed the Fermi level back.", "Only the nearest neighbours are listed, so longer bonds may be left out. HSE06 often makes so wide a gap too narrow, by a few tenths of an eV or, in the widest, by over 2 eV, so levels may lie further from one edge or both than is given, and one just inside the true gap may be missed. The edges' error also passes into the formation energies of charged states, and of those with a shallow or localised carrier."]}, "run_times": {"this_property": ["Our DFT code, r²SCAN single point (20 atoms, 50 k-points): 4 s on 4 vCPUs (AMD EPYC 9R45).", "Our DFT code, HSE06 single point with band energies (20 atoms, 32 k-points, bands at 1 k-point): 32 s on 16 vCPUs (AMD EPYC).", "Our DFT code, r²SCAN single point with band energies (20 atoms, 108 k-points, bands at 4 k-points): 10 s on 4 vCPUs (AMD EPYC).", "Our DFT code, r²SCAN DFPT Γ-point phonons, permittivity and Born charges with their ground state (20 atoms, 50 k-points, 50-point k-mesh for the density and further k-points of its own for the field's response): 23 s on 16 vCPUs (AMD EPYC).", "pydefect, finite-size charge corrections, 15 runs: 2 to 3 s each on 4 vCPUs, summing to 32 s.", "Its runs, timed or not, include those on the perfect crystal, and any on an element, but not those behind its hull of competing phases."]}}